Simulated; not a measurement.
{"material": "amorphous Al₀.₈Hf₀.₂O₁.₆ on GaN", "family": "amorphous insulators on GaN and silicon carbide", "design": {"channel": "GaN", "host": "Al", "guest": "Hf", "share": 0.2, "nitrogen": 0}, "what": "one periodic stack of amorphous Al₀.₈Hf₀.₂O₁.₆ and GaN(0001), with two interfaces", "formula": "Al36Ga120Hf9H18N120O81", "method": "Quenched from the melt with the learned potential PET-MAD, and partly relaxed in r²SCAN with the channel's inner planes held. The barriers use this stack's line-up, HSE06 edges for the channel, and dielectric-dependent PBE0 edges for the vibrating glass. The channel is two mirrored halves, whose backs are capped with hydrogen and face each other across a gap.", "check_against_measurements": {"summary": "Barriers for holes were compared with 18 photoemission values from three groups, mostly of simple oxides on GaN. A change of insulator within one group's values was 0.63 eV off, against 1.03 eV for predicting no change, but among the metal oxides alone it was hardly better than predicting no change. Barriers for electrons failed the same check (1.6 eV off, no better than no change), and oxynitrides, the interface's own dipole and the other properties are unchecked.", "properties": {"barrier for holes": {"bar": "missed, with an error in a change of 0.63 eV, where 0.5 was allowed and predicting no change gives 1.03", "least_change_taken_as_resolved": "0.65 eV"}}, "failed": {"barrier for electrons": "an error in a change of 1.63 eV, against a bar of 0.50 and 1.60 for predicting no change"}}, "known_limit": "Against 12 measured cases on GaN and SiC, ten of this method's conduction edges were within about 0.8 eV, as often high as low. MgO's was about 3 eV too low, and that of an oxide of Al and Ti 1.5 eV too high. So a change in the barrier for electrons between insulators was no better than predicting none.", "caveats": ["By our own rule, a cell is partly crystallised if its cations' strongest Bragg peak is over half a perfect crystal's. Glassy ones have 0.15 to 0.4 of it, and some lie between.", "The hybrid's gaps of these glasses can miss those of real films by about 2 eV either way. Silica's is 9.9 eV against a measured 8.9 (Afanas'ev and Stesmans, 2000), and MgO's barriers on GaN are 2.3 eV for holes and 0.1 for electrons, against a measured 1.2 and 2.8 (Supardan and colleagues, 2019)."], "against_photoemission": "This very pair wasn't compared. In the check's Al₂O₃ on GaN, the insulator's conduction edge over the channel's valence edge is 0.13 eV above the median of 3 series of measurements (whose values span 0.8 eV), and the barrier for holes is within 0.1 eV of the median of 2 series of measurements (whose values span 0.8 eV). This design may miss by another amount.", "quench_ps": 13.8, "partly_crystallised": false, "strongest_bragg_peak_of_the_cations": 0.244, "barriers_ev": {"electrons": 3.04, "holes": 0.883}, "r2scan_gap_at_one_k_point_ev": 1.062, "largest_force_left_ev_angstrom": 0.146, "structure_from_learned_potential": {"lattice_angstrom": [[9.567, 5.524, 0.0], [-9.567, 5.524, 0.0], [0.0, 0.0, 45.805]], "sites_fractional": [["Ga", 0.9951, 0.503, 0.6136], ["Ga", 0.1654, 0.8293, 0.6108], ["Ga", 0.9966, 0.9995, 0.6052], ["Ga", 0.1613, 0.3295, 0.6162], ["Ga", 0.3233, 0.66, 0.6098], ["Ga", 0.334, 0.1567, 0.6135], ["Ga", 0.4907, 0.488, 0.6101], ["Ga", 0.6626, 0.8342, 0.6108], ["Ga", 0.4982, 0.9998, 0.6116], ["Ga", 0.6656, 0.3338, 0.6127], ["Ga", 0.8217, 0.6652, 0.6131], ["Ga", 0.8308, 0.1695, 0.6134], ["N", 0.1589, 0.6622, 0.5967], ["N", 0.3303, 0.9941, 0.5969], ["N", 0.1676, 0.1652, 0.6003], ["N", 0.3259, 0.4925, 0.5978], ["N", 0.4942, 0.8293, 0.5983], ["N", 0.4966, 0.3249, 0.5977], ["N", 0.657, 0.6632, 0.5985], ["N", 0.8313, 0.0012, 0.5972], ["N", 0.6641, 0.168, 0.5982], ["N", 0.829, 0.5025, 0.5987], ["N", 0.9941, 0.8297, 0.5996], ["N", 0.9991, 0.3357, 0.6004], ["Ga", 0.1653, 0.6654, 0.555], ["Ga", 0.3336, 0.9997, 0.5552], ["Ga", 0.1695, 0.1693, 0.5559], ["Ga", 0.332, 0.4986, 0.5556], ["Ga", 0.4988, 0.833, 0.5555], ["Ga", 0.5001, 0.3316, 0.5555], ["Ga", 0.6653, 0.666, 0.5556], ["Ga", 0.8319, 0.0008, 0.5546], ["Ga", 0.6664, 0.1674, 0.5559], ["Ga", 0.833, 0.4999, 0.5561], ["Ga", 0.9993, 0.831, 0.5552], ["Ga", 0.0007, 0.3344, 0.557], ["N", 0.0, 0.5, 0.5419], ["N", 0.1667, 0.8333, 0.5419], ["N", 0.0, 0.0, 0.5419], ["N", 0.1667, 0.3333, 0.5419], ["N", 0.3333, 0.6667, 0.5419], ["N", 0.3333, 0.1667, 0.5419], ["N", 0.5, 0.5, 0.5419], ["N", 0.6667, 0.8333, 0.5419], ["N", 0.5, 0.0, 0.5419], ["N", 0.6667, 0.3333, 0.5419], ["N", 0.8333, 0.6667, 0.5419], ["N", 0.8333, 0.1667, 0.5419], ["Ga", 0.0, 0.5, 0.4991], ["Ga", 0.1667, 0.8333, 0.4991], ["Ga", 0.0, 0.0, 0.4991], ["Ga", 0.1667, 0.3333, 0.4991], ["Ga", 0.3333, 0.6667, 0.4991], ["Ga", 0.3333, 0.1667, 0.4991], ["Ga", 0.5, 0.5, 0.4991], ["Ga", 0.6667, 0.8333, 0.4991], ["Ga", 0.5, 0.0, 0.4991], ["Ga", 0.6667, 0.3333, 0.4991], ["Ga", 0.8333, 0.6667, 0.4991], ["Ga", 0.8333, 0.1667, 0.4991], ["N", 0.1667, 0.6667, 0.4852], ["N", 0.3333, 1.0, 0.4852], ["N", 0.1667, 0.1667, 0.4852], ["N", 0.3333, 0.5, 0.4852], ["N", 0.5, 0.8333, 0.4852], ["N", 0.5, 0.3333, 0.4852], ["N", 0.6667, 0.6667, 0.4852], ["N", 0.8333, 1.0, 0.4852], ["N", 0.6667, 0.1667, 0.4852], ["N", 0.8333, 0.5, 0.4852], ["N", 0.0, 0.8333, 0.4852], ["N", 1.0, 0.3333, 0.4852], ["Ga", 0.1667, 0.6667, 0.4424], ["Ga", 0.3333, 1.0, 0.4424], ["Ga", 0.1667, 0.1667, 0.4424], ["Ga", 0.3333, 0.5, 0.4424], ["Ga", 0.5, 0.8333, 0.4424], ["Ga", 0.5, 0.3333, 0.4424], ["Ga", 0.6667, 0.6667, 0.4424], ["Ga", 0.8333, 1.0, 0.4424], ["Ga", 0.6667, 0.1667, 0.4424], ["Ga", 0.8333, 0.5, 0.4424], ["Ga", 0.0, 0.8333, 0.4424], ["Ga", 1.0, 0.3333, 0.4424], ["N", 0.0, 0.5, 0.4285], ["N", 0.1667, 0.8333, 0.4285], ["N", 0.0, 0.0, 0.4285], ["N", 0.1667, 0.3333, 0.4285], ["N", 0.3333, 0.6667, 0.4285], ["N", 0.3333, 0.1667, 0.4285], ["N", 0.5, 0.5, 0.4285], ["N", 0.6667, 0.8333, 0.4285], ["N", 0.5, 0.0, 0.4285], ["N", 0.6667, 0.3333, 0.4285], ["N", 0.8333, 0.6667, 0.4285], ["N", 0.8333, 0.1667, 0.4285], ["Ga", 0.0, 0.5, 0.3857], ["Ga", 0.1667, 0.8333, 0.3857], ["Ga", 0.0, 0.0, 0.3857], ["Ga", 0.1667, 0.3333, 0.3857], ["Ga", 0.3333, 0.6667, 0.3857], ["Ga", 0.3333, 0.1667, 0.3857], ["Ga", 0.5, 0.5, 0.3857], ["Ga", 0.6667, 0.8333, 0.3857], ["Ga", 0.5, 0.0, 0.3857], ["Ga", 0.6667, 0.3333, 0.3857], ["Ga", 0.8333, 0.6667, 0.3857], ["Ga", 0.8333, 0.1667, 0.3857], ["N", 0.1667, 0.6667, 0.3718], ["N", 0.3333, 1.0, 0.3718], ["N", 0.1667, 0.1667, 0.3718], ["N", 0.3333, 0.5, 0.3718], ["N", 0.5, 0.8333, 0.3718], ["N", 0.5, 0.3333, 0.3718], ["N", 0.6667, 0.6667, 0.3718], ["N", 0.8333, 1.0, 0.3718], ["N", 0.6667, 0.1667, 0.3718], ["N", 0.8333, 0.5, 0.3718], ["N", 0.0, 0.8333, 0.3718], ["N", 1.0, 0.3333, 0.3718], ["H", 0.3333, 1.0, 0.3495], ["H", 0.1667, 0.1667, 0.3495], ["H", 0.3333, 0.5, 0.3495], ["H", 0.5, 0.8333, 0.3495], ["H", 0.6667, 0.6667, 0.3495], ["H", 0.6667, 0.1667, 0.3495], ["H", 0.8333, 0.5, 0.3495], ["H", 0.0, 0.8333, 0.3495], ["H", 1.0, 0.3333, 0.3495], ["Ga", 0.0016, 0.4982, 0.0019], ["Ga", 0.1733, 0.8345, 0.9997], ["Ga", 0.0065, 0.0037, 0.0014], ["Ga", 0.1725, 0.3337, 0.0011], ["Ga", 0.3358, 0.6691, 0.0011], ["Ga", 0.3409, 0.172, 0.999], ["Ga", 0.5029, 0.5025, 0.999], ["Ga", 0.6742, 0.8416, 0.9979], ["Ga", 0.5061, 0.0064, 0.9988], ["Ga", 0.667, 0.3375, 0.9993], ["Ga", 0.8358, 0.6702, 0.9999], ["Ga", 0.8406, 0.1722, 0.0036], ["N", 0.1683, 0.6659, 0.0149], ["N", 0.3381, 0.0033, 0.013], ["N", 0.1731, 0.1683, 0.0147], ["N", 0.3376, 0.5028, 0.0141], ["N", 0.505, 0.8385, 0.0129], ["N", 0.5033, 0.3379, 0.0143], ["N", 0.6694, 0.6713, 0.0125], ["N", 0.8393, 0.0033, 0.0151], ["N", 0.6708, 0.1719, 0.0137], ["N", 0.8344, 0.5017, 0.0138], ["N", 0.0048, 0.8353, 0.0135], ["N", 0.0088, 0.338, 0.0155], ["Ga", 0.1671, 0.6668, 0.0571], ["Ga", 0.3341, 0.0008, 0.0561], ["Ga", 0.1677, 0.1669, 0.0569], ["Ga", 0.3342, 0.5003, 0.0567], ["Ga", 0.5014, 0.8345, 0.056], ["Ga", 0.5, 0.3338, 0.0565], ["Ga", 0.6667, 0.6673, 0.0559], ["Ga", 0.8337, 0.9993, 0.0572], ["Ga", 0.6663, 0.1673, 0.0566], ["Ga", 0.8327, 0.4999, 0.0566], ["Ga", 0.0009, 0.8335, 0.0565], ["Ga", 0.0018, 0.3345, 0.0577], ["N", 0.0, 0.5, 0.0707], ["N", 0.1667, 0.8333, 0.0707], ["N", 0.0, 0.0, 0.0707], ["N", 0.1667, 0.3333, 0.0707], ["N", 0.3333, 0.6667, 0.0707], ["N", 0.3333, 0.1667, 0.0707], ["N", 0.5, 0.5, 0.0707], ["N", 0.6667, 0.8333, 0.0707], ["N", 0.5, 0.0, 0.0707], ["N", 0.6667, 0.3333, 0.0707], ["N", 0.8333, 0.6667, 0.0707], ["N", 0.8333, 0.1667, 0.0707], ["Ga", 0.0, 0.5, 0.1134], ["Ga", 0.1667, 0.8333, 0.1134], ["Ga", 0.0, 0.0, 0.1134], ["Ga", 0.1667, 0.3333, 0.1134], ["Ga", 0.3333, 0.6667, 0.1134], ["Ga", 0.3333, 0.1667, 0.1134], ["Ga", 0.5, 0.5, 0.1134], ["Ga", 0.6667, 0.8333, 0.1134], ["Ga", 0.5, 0.0, 0.1134], ["Ga", 0.6667, 0.3333, 0.1134], ["Ga", 0.8333, 0.6667, 0.1134], ["Ga", 0.8333, 0.1667, 0.1134], ["N", 0.1667, 0.6667, 0.1274], ["N", 0.3333, 1.0, 0.1274], ["N", 0.1667, 0.1667, 0.1274], ["N", 0.3333, 0.5, 0.1274], ["N", 0.5, 0.8333, 0.1274], ["N", 0.5, 0.3333, 0.1274], ["N", 0.6667, 0.6667, 0.1274], ["N", 0.8333, 1.0, 0.1274], ["N", 0.6667, 0.1667, 0.1274], ["N", 0.8333, 0.5, 0.1274], ["N", 0.0, 0.8333, 0.1274], ["N", 1.0, 0.3333, 0.1274], ["Ga", 0.1667, 0.6667, 0.1701], ["Ga", 0.3333, 1.0, 0.1701], ["Ga", 0.1667, 0.1667, 0.1701], ["Ga", 0.3333, 0.5, 0.1701], ["Ga", 0.5, 0.8333, 0.1701], ["Ga", 0.5, 0.3333, 0.1701], ["Ga", 0.6667, 0.6667, 0.1701], ["Ga", 0.8333, 1.0, 0.1701], ["Ga", 0.6667, 0.1667, 0.1701], ["Ga", 0.8333, 0.5, 0.1701], ["Ga", 0.0, 0.8333, 0.1701], ["Ga", 1.0, 0.3333, 0.1701], ["N", 0.0, 0.5, 0.1841], ["N", 0.1667, 0.8333, 0.1841], ["N", 0.0, 0.0, 0.1841], ["N", 0.1667, 0.3333, 0.1841], ["N", 0.3333, 0.6667, 0.1841], ["N", 0.3333, 0.1667, 0.1841], ["N", 0.5, 0.5, 0.1841], ["N", 0.6667, 0.8333, 0.1841], ["N", 0.5, 0.0, 0.1841], ["N", 0.6667, 0.3333, 0.1841], ["N", 0.8333, 0.6667, 0.1841], ["N", 0.8333, 0.1667, 0.1841], ["Ga", 0.0, 0.5, 0.2268], ["Ga", 0.1667, 0.8333, 0.2268], ["Ga", 0.0, 0.0, 0.2268], ["Ga", 0.1667, 0.3333, 0.2268], ["Ga", 0.3333, 0.6667, 0.2268], ["Ga", 0.3333, 0.1667, 0.2268], ["Ga", 0.5, 0.5, 0.2268], ["Ga", 0.6667, 0.8333, 0.2268], ["Ga", 0.5, 0.0, 0.2268], ["Ga", 0.6667, 0.3333, 0.2268], ["Ga", 0.8333, 0.6667, 0.2268], ["Ga", 0.8333, 0.1667, 0.2268], ["N", 0.1667, 0.6667, 0.2408], ["N", 0.3333, 1.0, 0.2408], ["N", 0.1667, 0.1667, 0.2408], ["N", 0.3333, 0.5, 0.2408], ["N", 0.5, 0.8333, 0.2408], ["N", 0.5, 0.3333, 0.2408], ["N", 0.6667, 0.6667, 0.2408], ["N", 0.8333, 1.0, 0.2408], ["N", 0.6667, 0.1667, 0.2408], ["N", 0.8333, 0.5, 0.2408], ["N", 0.0, 0.8333, 0.2408], ["N", 1.0, 0.3333, 0.2408], ["H", 0.3333, 1.0, 0.263], ["H", 0.1667, 0.1667, 0.263], ["H", 0.3333, 0.5, 0.263], ["H", 0.5, 0.8333, 0.263], ["H", 0.6667, 0.6667, 0.263], ["H", 0.6667, 0.1667, 0.263], ["H", 0.8333, 0.5, 0.263], ["H", 0.0, 0.8333, 0.263], ["H", 1.0, 0.3333, 0.263], ["O", 0.3166, 0.8011, 0.7537], ["Hf", 0.7914, 0.5107, 0.7989], ["O", 0.335, 0.7924, 0.6882], ["O", 0.5557, 0.8312, 0.8494], ["O", 0.6345, 0.1326, 0.863], ["Al", 0.0162, 0.6562, 0.949], ["O", 0.9707, 0.6679, 0.9128], ["Al", 0.9519, 0.3339, 0.9383], ["O", 0.7093, 0.3145, 0.7985], ["O", 0.5897, 0.9575, 0.909], ["Al", 0.8249, 0.5284, 0.6699], ["O", 0.3752, 0.3666, 0.9136], ["O", 0.8748, 0.1905, 0.964], ["O", 0.9852, 0.5498, 0.653], ["Al", 0.5959, 0.9986, 0.8355], ["Al", 0.3947, 0.682, 0.7701], ["Al", 0.7479, 0.9327, 0.7879], ["O", 0.0185, 0.0357, 0.9606], ["O", 0.1105, 0.1067, 0.852], ["Al", 0.4655, 0.5375, 0.7141], ["O", 0.5167, 0.2125, 0.9113], ["O", 0.9745, 0.5111, 0.8145], ["Hf", 0.4553, 0.9882, 0.772], ["Hf", 0.3316, 0.5033, 0.9349], ["O", 0.1658, 0.9428, 0.8073], ["O", 0.7855, 0.6618, 0.6539], ["Al", 0.1482, 0.0003, 0.7739], ["Hf", 0.853, 0.7353, 0.7362], ["Al", 0.6186, 0.181, 0.9366], ["O", 0.691, 0.8655, 0.6507], ["Al", 0.1699, 0.6631, 0.6694], ["O", 0.186, 0.3268, 0.9602], ["Hf", 0.9723, 0.0004, 0.8842], ["O", 0.3348, 0.092, 0.8609], ["Al", 0.2399, 0.7847, 0.7199], ["O", 0.7245, 0.066, 0.8067], ["O", 0.4439, 0.6821, 0.9104], ["O", 0.6764, 0.3765, 0.6533], ["O", 0.5041, 0.1623, 0.7042], ["O", 0.7638, 0.8208, 0.7071], ["O", 0.5121, 0.6463, 0.6817], ["O", 0.8072, 0.3481, 0.7074], ["O", 0.868, 0.6104, 0.7046], ["O", 0.6699, 0.0213, 0.7049], ["O", 0.2654, 0.5986, 0.6479], ["O", 0.4755, 0.5952, 0.7489], ["Al", 0.1087, 0.7451, 0.8867], ["Al", 0.5166, 0.3611, 0.9349], ["Al", 0.7723, 0.2103, 0.7829], ["O", 0.4557, 0.9738, 0.8132], ["Hf", 0.6294, 0.8176, 0.8883], ["O", 0.1119, 0.1326, 0.7689], ["Al", 0.8121, 0.6705, 0.9225], ["O", 0.2441, 0.9393, 0.7042], ["Al", 0.005, 0.1858, 0.7537], ["O", 0.5136, 0.0215, 0.9578], ["O", 0.8171, 0.8196, 0.9061], ["O", 0.2238, 0.5541, 0.7768], ["O", 0.9559, 0.3011, 0.7742], ["O", 0.828, 0.0479, 0.7565], ["O", 0.9182, 0.121, 0.9136], ["O", 0.1036, 0.6153, 0.7074], ["Al", 0.7009, 0.9152, 0.7329], ["Al", 0.9279, 0.4718, 0.8513], ["O", 0.1162, 0.4325, 0.9179], ["O", 0.5019, 0.6767, 0.7992], ["Al", 0.6709, 0.1829, 0.7166], ["O", 0.5622, 0.8752, 0.7609], ["O", 0.5103, 0.9887, 0.6519], ["O", 0.6473, 0.5691, 0.8107], ["O", 0.5042, 0.3429, 0.8633], ["Al", 0.1824, 0.1708, 0.9449], ["O", 0.1946, 0.8206, 0.6495], ["Al", 0.8628, 0.036, 0.9479], ["O", 0.8003, 0.0086, 0.8697], ["Al", 0.3423, 0.5091, 0.6653], ["O", 0.9445, 0.5344, 0.7606], ["O", 0.6334, 0.3222, 0.9592], ["O", 0.339, 0.1906, 0.9589], ["Hf", 0.2903, 0.2612, 0.8749], ["O", 0.1549, 0.1238, 0.9074], ["O", 0.7258, 0.5672, 0.7606], ["Al", 0.932, 0.5056, 0.7229], ["O", 0.5624, 0.4575, 0.7054], ["O", 0.175, 0.3258, 0.6563], ["O", 0.1733, 0.7958, 0.9607], ["O", 0.7908, 0.507, 0.851], ["O", 0.2307, 0.3976, 0.8667], ["O", 0.9294, 0.3231, 0.8675], ["Al", 0.5087, 0.1842, 0.8728], ["O", 0.8629, 0.6689, 0.9597], ["Al", 0.3289, 0.1029, 0.7206], ["Al", 0.7949, 0.1583, 0.8861], ["O", 0.7854, 0.2562, 0.9181], ["O", 0.7353, 0.7978, 0.7608], ["O", 0.6213, 0.6481, 0.8647], ["O", 0.0642, 0.8604, 0.869], ["Hf", 0.4085, 0.8371, 0.931], ["O", 0.7753, 0.8526, 0.8172], ["O", 0.6404, 0.149, 0.7543], ["O", 0.3428, 0.665, 0.9605], ["Al", 0.691, 0.7358, 0.6736], ["O", 0.9832, 0.487, 0.9603], ["O", 0.3276, 0.067, 0.7576], ["O", 0.0876, 0.5873, 0.8698], ["O", 0.0365, 0.8558, 0.7506], ["O", 0.8087, 0.153, 0.6517], ["O", 0.2921, 0.4565, 0.7018], ["Al", 0.617, 0.7123, 0.8292], ["O", 0.2723, 0.8203, 0.9033], ["O", 0.3651, 0.1219, 0.6516], ["O", 0.6674, 0.513, 0.9105], ["O", 0.4422, 0.4339, 0.6486], ["O", 0.2924, 0.2162, 0.7006], ["O", 0.7131, 0.8853, 0.9593], ["Al", 0.6703, 0.0063, 0.6664], ["Al", 0.3447, 0.9495, 0.6705], ["Al", 0.1702, 0.2781, 0.695], ["O", 0.4923, 0.4931, 0.9585], ["Al", 0.175, 0.9875, 0.8427], ["O", 0.0299, 0.2193, 0.7167], ["Al", 0.1085, 0.4379, 0.8796], ["Al", 0.6074, 0.6252, 0.7764], ["Hf", 0.4895, 0.3089, 0.6765], ["Al", 0.6502, 0.507, 0.8705], ["Al", 0.0511, 0.4862, 0.7824]]}, "structure_after_r2scan": {"lattice_angstrom": [[9.567, 5.524, 0.0], [-9.567, 5.524, 0.0], [0.0, 0.0, 45.805]], "sites_fractional": [["Ga", 0.9956, 0.5028, 0.614], ["Ga", 0.1665, 0.829, 0.6113], ["Ga", 0.9973, 0.9992, 0.6058], ["Ga", 0.1622, 0.3292, 0.6166], ["Ga", 0.3237, 0.6591, 0.6102], ["Ga", 0.3348, 0.1564, 0.6139], ["Ga", 0.4915, 0.4877, 0.6106], ["Ga", 0.6633, 0.8339, 0.6113], ["Ga", 0.4987, 0.9994, 0.6122], ["Ga", 0.6664, 0.3337, 0.6133], ["Ga", 0.8224, 0.6648, 0.6136], ["Ga", 0.8313, 0.1688, 0.6138], ["N", 0.1597, 0.6617, 0.5968], ["N", 0.3312, 0.9937, 0.5971], ["N", 0.1684, 0.1649, 0.6002], ["N", 0.3268, 0.4922, 0.5979], ["N", 0.4946, 0.8289, 0.5985], ["N", 0.4977, 0.3248, 0.598], ["N", 0.6579, 0.6632, 0.5987], ["N", 0.8317, 0.0006, 0.5974], ["N", 0.6645, 0.1678, 0.5985], ["N", 0.8294, 0.5022, 0.5989], ["N", 0.9949, 0.8292, 0.5998], ["N", 0.9997, 0.3354, 0.6005], ["Ga", 0.1653, 0.6654, 0.5553], ["Ga", 0.3338, 0.9997, 0.5555], ["Ga", 0.1696, 0.1693, 0.5561], ["Ga", 0.3321, 0.4986, 0.5559], ["Ga", 0.4987, 0.8329, 0.5559], ["Ga", 0.5003, 0.3317, 0.5559], ["Ga", 0.6654, 0.666, 0.5559], ["Ga", 0.8319, 0.0008, 0.5549], ["Ga", 0.6663, 0.1674, 0.5562], ["Ga", 0.8329, 0.4998, 0.5563], ["Ga", 0.9993, 0.831, 0.5556], ["Ga", 0.0007, 0.3344, 0.5573], ["N", 0.0, 0.5, 0.5419], ["N", 0.1667, 0.8333, 0.5419], ["N", 0.0, 0.0, 0.5419], ["N", 0.1667, 0.3333, 0.5419], ["N", 0.3333, 0.6667, 0.5419], ["N", 0.3333, 0.1667, 0.5419], ["N", 0.5, 0.5, 0.5419], ["N", 0.6667, 0.8333, 0.5419], ["N", 0.5, 0.0, 0.5419], ["N", 0.6667, 0.3333, 0.5419], ["N", 0.8333, 0.6667, 0.5419], ["N", 0.8333, 0.1667, 0.5419], ["Ga", 0.0, 0.5, 0.4991], ["Ga", 0.1667, 0.8333, 0.4991], ["Ga", 0.0, 0.0, 0.4991], ["Ga", 0.1667, 0.3333, 0.4991], ["Ga", 0.3333, 0.6667, 0.4991], ["Ga", 0.3333, 0.1667, 0.4991], ["Ga", 0.5, 0.5, 0.4991], ["Ga", 0.6667, 0.8333, 0.4991], ["Ga", 0.5, 0.0, 0.4991], ["Ga", 0.6667, 0.3333, 0.4991], ["Ga", 0.8333, 0.6667, 0.4991], ["Ga", 0.8333, 0.1667, 0.4991], ["N", 0.1667, 0.6667, 0.4852], ["N", 0.3333, 1.0, 0.4852], ["N", 0.1667, 0.1667, 0.4852], ["N", 0.3333, 0.5, 0.4852], ["N", 0.5, 0.8333, 0.4852], ["N", 0.5, 0.3333, 0.4852], ["N", 0.6667, 0.6667, 0.4852], ["N", 0.8333, 1.0, 0.4852], ["N", 0.6667, 0.1667, 0.4852], ["N", 0.8333, 0.5, 0.4852], ["N", 0.0, 0.8333, 0.4852], ["N", 1.0, 0.3333, 0.4852], ["Ga", 0.1667, 0.6667, 0.4424], ["Ga", 0.3333, 1.0, 0.4424], ["Ga", 0.1667, 0.1667, 0.4424], ["Ga", 0.3333, 0.5, 0.4424], ["Ga", 0.5, 0.8333, 0.4424], ["Ga", 0.5, 0.3333, 0.4424], ["Ga", 0.6667, 0.6667, 0.4424], ["Ga", 0.8333, 1.0, 0.4424], ["Ga", 0.6667, 0.1667, 0.4424], ["Ga", 0.8333, 0.5, 0.4424], ["Ga", 0.0, 0.8333, 0.4424], ["Ga", 1.0, 0.3333, 0.4424], ["N", 0.0, 0.5, 0.4285], ["N", 0.1667, 0.8333, 0.4285], ["N", 0.0, 0.0, 0.4285], ["N", 0.1667, 0.3333, 0.4285], ["N", 0.3333, 0.6667, 0.4285], ["N", 0.3333, 0.1667, 0.4285], ["N", 0.5, 0.5, 0.4285], ["N", 0.6667, 0.8333, 0.4285], ["N", 0.5, 0.0, 0.4285], ["N", 0.6667, 0.3333, 0.4285], ["N", 0.8333, 0.6667, 0.4285], ["N", 0.8333, 0.1667, 0.4285], ["Ga", 0.0, 0.5, 0.3857], ["Ga", 0.1667, 0.8333, 0.3857], ["Ga", 0.0, 0.0, 0.3857], ["Ga", 0.1667, 0.3333, 0.3857], ["Ga", 0.3333, 0.6667, 0.3857], ["Ga", 0.3333, 0.1667, 0.3857], ["Ga", 0.5, 0.5, 0.3857], ["Ga", 0.6667, 0.8333, 0.3857], ["Ga", 0.5, 0.0, 0.3857], ["Ga", 0.6667, 0.3333, 0.3857], ["Ga", 0.8333, 0.6667, 0.3857], ["Ga", 0.8333, 0.1667, 0.3857], ["N", 0.1667, 0.6667, 0.3718], ["N", 0.3333, 1.0, 0.3718], ["N", 0.1667, 0.1667, 0.3718], ["N", 0.3333, 0.5, 0.3718], ["N", 0.5, 0.8333, 0.3718], ["N", 0.5, 0.3333, 0.3718], ["N", 0.6667, 0.6667, 0.3718], ["N", 0.8333, 1.0, 0.3718], ["N", 0.6667, 0.1667, 0.3718], ["N", 0.8333, 0.5, 0.3718], ["N", 0.0, 0.8333, 0.3718], ["N", 1.0, 0.3333, 0.3718], ["H", 0.3333, 1.0, 0.3495], ["H", 0.1667, 0.1667, 0.3495], ["H", 0.3333, 0.5, 0.3495], ["H", 0.5, 0.8333, 0.3495], ["H", 0.6667, 0.6667, 0.3495], ["H", 0.6667, 0.1667, 0.3495], ["H", 0.8333, 0.5, 0.3495], ["H", 0.0, 0.8333, 0.3495], ["H", 1.0, 0.3333, 0.3495], ["Ga", 0.0009, 0.4982, 0.0018], ["Ga", 0.1722, 0.834, 0.9998], ["Ga", 0.0059, 0.0042, 0.0013], ["Ga", 0.1718, 0.334, 0.0009], ["Ga", 0.3349, 0.6684, 0.001], ["Ga", 0.3395, 0.1717, 0.9991], ["Ga", 0.5018, 0.502, 0.9988], ["Ga", 0.6736, 0.8417, 0.9981], ["Ga", 0.5051, 0.0059, 0.9989], ["Ga", 0.666, 0.3371, 0.9992], ["Ga", 0.8351, 0.6703, 0.9998], ["Ga", 0.8401, 0.1722, 0.0036], ["N", 0.1677, 0.6654, 0.015], ["N", 0.3373, 0.0031, 0.0132], ["N", 0.1724, 0.1689, 0.0148], ["N", 0.3371, 0.5025, 0.0142], ["N", 0.5042, 0.8382, 0.013], ["N", 0.5026, 0.3377, 0.0143], ["N", 0.6688, 0.6711, 0.0125], ["N", 0.839, 0.0038, 0.0153], ["N", 0.6704, 0.1718, 0.0138], ["N", 0.8338, 0.5018, 0.0138], ["N", 0.0041, 0.8357, 0.0136], ["N", 0.0081, 0.3382, 0.0155], ["Ga", 0.167, 0.6666, 0.057], ["Ga", 0.3339, 0.0007, 0.056], ["Ga", 0.1678, 0.167, 0.0568], ["Ga", 0.3341, 0.5003, 0.0565], ["Ga", 0.5012, 0.8345, 0.0559], ["Ga", 0.5, 0.334, 0.0564], ["Ga", 0.6666, 0.6673, 0.0557], ["Ga", 0.8338, 0.9996, 0.0571], ["Ga", 0.6662, 0.1673, 0.0565], ["Ga", 0.8327, 0.4999, 0.0564], ["Ga", 0.0007, 0.8336, 0.0563], ["Ga", 0.0019, 0.3346, 0.0575], ["N", 0.0, 0.5, 0.0707], ["N", 0.1667, 0.8333, 0.0707], ["N", 0.0, 0.0, 0.0707], ["N", 0.1667, 0.3333, 0.0707], ["N", 0.3333, 0.6667, 0.0707], ["N", 0.3333, 0.1667, 0.0707], ["N", 0.5, 0.5, 0.0707], ["N", 0.6667, 0.8333, 0.0707], ["N", 0.5, 0.0, 0.0707], ["N", 0.6667, 0.3333, 0.0707], ["N", 0.8333, 0.6667, 0.0707], ["N", 0.8333, 0.1667, 0.0707], ["Ga", 0.0, 0.5, 0.1134], ["Ga", 0.1667, 0.8333, 0.1134], ["Ga", 0.0, 0.0, 0.1134], ["Ga", 0.1667, 0.3333, 0.1134], ["Ga", 0.3333, 0.6667, 0.1134], ["Ga", 0.3333, 0.1667, 0.1134], ["Ga", 0.5, 0.5, 0.1134], ["Ga", 0.6667, 0.8333, 0.1134], ["Ga", 0.5, 0.0, 0.1134], ["Ga", 0.6667, 0.3333, 0.1134], ["Ga", 0.8333, 0.6667, 0.1134], ["Ga", 0.8333, 0.1667, 0.1134], ["N", 0.1667, 0.6667, 0.1274], ["N", 0.3333, 1.0, 0.1274], ["N", 0.1667, 0.1667, 0.1274], ["N", 0.3333, 0.5, 0.1274], ["N", 0.5, 0.8333, 0.1274], ["N", 0.5, 0.3333, 0.1274], ["N", 0.6667, 0.6667, 0.1274], ["N", 0.8333, 1.0, 0.1274], ["N", 0.6667, 0.1667, 0.1274], ["N", 0.8333, 0.5, 0.1274], ["N", 0.0, 0.8333, 0.1274], ["N", 1.0, 0.3333, 0.1274], ["Ga", 0.1667, 0.6667, 0.1701], ["Ga", 0.3333, 1.0, 0.1701], ["Ga", 0.1667, 0.1667, 0.1701], ["Ga", 0.3333, 0.5, 0.1701], ["Ga", 0.5, 0.8333, 0.1701], ["Ga", 0.5, 0.3333, 0.1701], ["Ga", 0.6667, 0.6667, 0.1701], ["Ga", 0.8333, 1.0, 0.1701], ["Ga", 0.6667, 0.1667, 0.1701], ["Ga", 0.8333, 0.5, 0.1701], ["Ga", 0.0, 0.8333, 0.1701], ["Ga", 1.0, 0.3333, 0.1701], ["N", 0.0, 0.5, 0.1841], ["N", 0.1667, 0.8333, 0.1841], ["N", 0.0, 0.0, 0.1841], ["N", 0.1667, 0.3333, 0.1841], ["N", 0.3333, 0.6667, 0.1841], ["N", 0.3333, 0.1667, 0.1841], ["N", 0.5, 0.5, 0.1841], ["N", 0.6667, 0.8333, 0.1841], ["N", 0.5, 0.0, 0.1841], ["N", 0.6667, 0.3333, 0.1841], ["N", 0.8333, 0.6667, 0.1841], ["N", 0.8333, 0.1667, 0.1841], ["Ga", 0.0, 0.5, 0.2268], ["Ga", 0.1667, 0.8333, 0.2268], ["Ga", 0.0, 0.0, 0.2268], ["Ga", 0.1667, 0.3333, 0.2268], ["Ga", 0.3333, 0.6667, 0.2268], ["Ga", 0.3333, 0.1667, 0.2268], ["Ga", 0.5, 0.5, 0.2268], ["Ga", 0.6667, 0.8333, 0.2268], ["Ga", 0.5, 0.0, 0.2268], ["Ga", 0.6667, 0.3333, 0.2268], ["Ga", 0.8333, 0.6667, 0.2268], ["Ga", 0.8333, 0.1667, 0.2268], ["N", 0.1667, 0.6667, 0.2408], ["N", 0.3333, 1.0, 0.2408], ["N", 0.1667, 0.1667, 0.2408], ["N", 0.3333, 0.5, 0.2408], ["N", 0.5, 0.8333, 0.2408], ["N", 0.5, 0.3333, 0.2408], ["N", 0.6667, 0.6667, 0.2408], ["N", 0.8333, 1.0, 0.2408], ["N", 0.6667, 0.1667, 0.2408], ["N", 0.8333, 0.5, 0.2408], ["N", 0.0, 0.8333, 0.2408], ["N", 1.0, 0.3333, 0.2408], ["H", 0.3333, 1.0, 0.263], ["H", 0.1667, 0.1667, 0.263], ["H", 0.3333, 0.5, 0.263], ["H", 0.5, 0.8333, 0.263], ["H", 0.6667, 0.6667, 0.263], ["H", 0.6667, 0.1667, 0.263], ["H", 0.8333, 0.5, 0.263], ["H", 0.0, 0.8333, 0.263], ["H", 1.0, 0.3333, 0.263], ["O", 0.3142, 0.7982, 0.7543], ["Hf", 0.7918, 0.51, 0.7992], ["O", 0.3358, 0.79, 0.6885], ["O", 0.5556, 0.8314, 0.8493], ["O", 0.6325, 0.1314, 0.8631], ["Al", 0.0152, 0.6548, 0.9487], ["O", 0.9697, 0.6675, 0.9127], ["Al", 0.9506, 0.332, 0.9381], ["O", 0.7102, 0.3142, 0.7989], ["O", 0.5886, 0.957, 0.9094], ["Al", 0.8259, 0.5291, 0.6703], ["O", 0.3731, 0.363, 0.914], ["O", 0.8741, 0.1893, 0.9641], ["O", 0.9857, 0.5508, 0.6531], ["Al", 0.5946, 0.9981, 0.8354], ["Al", 0.3946, 0.6811, 0.7704], ["Al", 0.7536, 0.9332, 0.7889], ["O", 0.018, 0.0368, 0.9607], ["O", 0.1097, 0.1064, 0.8521], ["Al", 0.4652, 0.5363, 0.7146], ["O", 0.5153, 0.2108, 0.9114], ["O", 0.9746, 0.5105, 0.8148], ["Hf", 0.4558, 0.9868, 0.772], ["Hf", 0.3313, 0.5025, 0.9341], ["O", 0.1633, 0.9422, 0.8076], ["O", 0.785, 0.6613, 0.6542], ["Al", 0.1488, 0.0023, 0.7743], ["Hf", 0.8531, 0.7376, 0.7367], ["Al", 0.6168, 0.1785, 0.9365], ["O", 0.6911, 0.865, 0.6512], ["Al", 0.1704, 0.6617, 0.6698], ["O", 0.1849, 0.3276, 0.9603], ["Hf", 0.9711, 0.0005, 0.8839], ["O", 0.3329, 0.0898, 0.8613], ["Al", 0.2409, 0.7826, 0.7203], ["O", 0.7246, 0.0647, 0.8069], ["O", 0.4438, 0.6823, 0.9104], ["O", 0.6776, 0.3765, 0.6538], ["O", 0.5052, 0.1618, 0.7046], ["O", 0.7642, 0.8223, 0.7074], ["O", 0.512, 0.644, 0.682], ["O", 0.8083, 0.3488, 0.708], ["O", 0.8666, 0.6106, 0.7049], ["O", 0.672, 0.0228, 0.7054], ["O", 0.2651, 0.596, 0.6482], ["O", 0.4756, 0.5942, 0.7492], ["Al", 0.1071, 0.7441, 0.8864], ["Al", 0.5164, 0.3599, 0.9347], ["Al", 0.7726, 0.2097, 0.7833], ["O", 0.4542, 0.9721, 0.8131], ["Hf", 0.6287, 0.8178, 0.888], ["O", 0.1141, 0.1359, 0.7699], ["Al", 0.8113, 0.6699, 0.9223], ["O", 0.2467, 0.9379, 0.7046], ["Al", 0.006, 0.1867, 0.7544], ["O", 0.5124, 0.0198, 0.9581], ["O", 0.8161, 0.8198, 0.9065], ["O", 0.2245, 0.5526, 0.7776], ["O", 0.9559, 0.3007, 0.7747], ["O", 0.8296, 0.0474, 0.7572], ["O", 0.9176, 0.1217, 0.9137], ["O", 0.1028, 0.6152, 0.7075], ["Al", 0.7016, 0.9159, 0.7336], ["Al", 0.9269, 0.4711, 0.8513], ["O", 0.1145, 0.4322, 0.918], ["O", 0.5045, 0.6796, 0.7993], ["Al", 0.6723, 0.1837, 0.7172], ["O", 0.5601, 0.8747, 0.7603], ["O", 0.512, 0.9885, 0.6524], ["O", 0.6468, 0.5682, 0.811], ["O", 0.5032, 0.3417, 0.8637], ["Al", 0.1817, 0.1723, 0.9447], ["O", 0.1976, 0.8196, 0.6498], ["Al", 0.8618, 0.0348, 0.9476], ["O", 0.7991, 0.0092, 0.87], ["Al", 0.3419, 0.5062, 0.6657], ["O", 0.9466, 0.5356, 0.7608], ["O", 0.6312, 0.3193, 0.9594], ["O", 0.3365, 0.1896, 0.9593], ["Hf", 0.2888, 0.2605, 0.8747], ["O", 0.1527, 0.1243, 0.9074], ["O", 0.7279, 0.5688, 0.7608], ["Al", 0.9317, 0.5073, 0.7233], ["O", 0.5592, 0.4534, 0.706], ["O", 0.1758, 0.3234, 0.6565], ["O", 0.1711, 0.7937, 0.9611], ["O", 0.7904, 0.5067, 0.8513], ["O", 0.2319, 0.3996, 0.8675], ["O", 0.9285, 0.3228, 0.8677], ["Al", 0.5067, 0.1827, 0.8729], ["O", 0.8623, 0.6681, 0.9597], ["Al", 0.3289, 0.1009, 0.721], ["Al", 0.7937, 0.1585, 0.8861], ["O", 0.7839, 0.2551, 0.9183], ["O", 0.7353, 0.7982, 0.7615], ["O", 0.6204, 0.6472, 0.865], ["O", 0.0625, 0.8598, 0.8692], ["Hf", 0.4075, 0.8354, 0.9309], ["O", 0.779, 0.852, 0.8181], ["O", 0.6411, 0.1488, 0.7547], ["O", 0.3437, 0.6633, 0.9607], ["Al", 0.691, 0.7357, 0.6741], ["O", 0.9821, 0.4856, 0.9603], ["O", 0.3282, 0.0672, 0.758], ["O", 0.0862, 0.5866, 0.8699], ["O", 0.0363, 0.859, 0.7508], ["O", 0.81, 0.1524, 0.652], ["O", 0.2919, 0.4537, 0.7022], ["Al", 0.6188, 0.7118, 0.8293], ["O", 0.2687, 0.8169, 0.9038], ["O", 0.3659, 0.1203, 0.6518], ["O", 0.6665, 0.5117, 0.9106], ["O", 0.4429, 0.4326, 0.6489], ["O", 0.2913, 0.2126, 0.7007], ["O", 0.7133, 0.8849, 0.9597], ["Al", 0.6721, 0.0063, 0.6671], ["Al", 0.3464, 0.9479, 0.671], ["Al", 0.1699, 0.2754, 0.6955], ["O", 0.4913, 0.4916, 0.9585], ["Al", 0.1736, 0.9867, 0.8429], ["O", 0.0298, 0.2161, 0.7173], ["Al", 0.1079, 0.4385, 0.8796], ["Al", 0.6075, 0.6237, 0.7767], ["Hf", 0.4896, 0.3069, 0.677], ["Al", 0.6493, 0.5058, 0.8705], ["Al", 0.0519, 0.4863, 0.7827]]}, "definitions": "The barrier for holes is the channel's valence edge less the insulator's, and that for electrons is the insulator's conduction edge less the channel's. By our own rule, the glass's valence edge passes over one filled level for every 20 anions, which in oxides usually puts it 0.2 to 0.7 eV under the highest, and with nitrogen can put it further. Its conduction edge passes over up to as many empty levels that are spread over fewer than ten atoms.", "run_times": ["r²SCAN and HSE06 on the channel's crystal (4 atoms): 11 s on 16 vCPUs (Intel Xeon).", "melt, quench and vibrations of the glass with PET-MAD, 6 runs (117 atoms): 940 to 1,363 s each on 4 vCPUs (Intel Xeon).", "r²SCAN relaxation of the glass in the DFT code, 6 runs (117 atoms): 84 to 136 s each on 16 vCPUs (AMD EPYC).", "levels of the glass in the DFT code, once with HSE06 and twice with dielectric-dependent PBE0, 6 runs (117 atoms): 218 to 411 s each on 16 vCPUs (AMD EPYC).", "melt and quench of the insulator on the channel with PET-MAD, 10 runs (294 atoms): 1,161 to 2,501 s each on 16 vCPUs (AMD EPYC).", "r²SCAN relaxation of the stack in the DFT code, 10 runs (384 atoms): 288 to 586 s each on 16 vCPUs (AMD EPYC, Intel Xeon)."]}